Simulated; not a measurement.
{"formula": "WO3", "space_group": "Pbcm", "property": "effective masses", "method": {"name": "r²SCAN without spin–orbit coupling or phonons, as the bare bands' conductivity masses, averaged over each edge's carriers at 300 K", "program": "The DFT code and BoltzTraP2 26.3.1", "known_error": "In our tests against HSE06 with spin–orbit coupling, r²SCAN's mean masses were 8% off for the electrons of 12 semiconductors and 13% off for the holes of nine, which were mostly too light."}, "notes": ["A carrier's mass is the harmonic mean over directions.", "The distance to the next band is the least at one k-point, among the states within 0.1 eV of the edge.", "Spin–orbit coupling on its heavy atoms can change the masses markedly.", "Values are capped at 50 mₑ. A heavier mass is only rough, and the interpolation's noise can make it far too light.", "Coordinates of k are in the reciprocal axes of the conventional cell.", "The remaining notes are on the crystal's structure and ground state.", "The gap in r²SCAN is typically 20 to 30% too narrow, by our tests."], "values": {"electron_mass_mₑ": 0.41, "electron_masses_by_direction_mₑ": {"along c": 0.23, "along b": 0.33, "along a": 23}, "electron_density_of_states_mass_mₑ": 1.0, "effective_density_of_conduction_states_at_300_K_per_cm3": 2.7e+19, "conduction_bottom_at": "Γ", "distance_to_the_next_conduction_band_eV": 0.14, "hole_mass_mₑ": 1.6, "hole_masses_by_direction_mₑ": {"along b": 0.89, "along c": 1.3, "along a": "over 50"}, "hole_density_of_states_mass_mₑ": 4.7, "effective_density_of_valence_states_at_300_K_per_cm3": 2.6e+20, "valence_top_at": "zone-boundary point k = (0.5, 0, 0)", "distance_to_the_next_valence_band_eV": 0.04}, "measured": ["Measured on WO3 (P21/c): electron mass 0.9 m_e (298 K, approximate value)."], "structure": {"cell": {"a": 3.907, "b": 7.673, "c": 7.45}, "sites": [["W", "4d", 0.0608, 0.0298, 0.25], ["O", "4a", 0, 0, 0], ["O", "4d", 0.0076, 0.2598, 0.25], ["O", "4d", 0.4906, 0.5132, 0.25]], "relaxed_in": "r²SCAN", "starting_structure": "a calculated one from the Materials Project"}, "ground_state": {"method": "r²SCAN", "program": "dft", "energy_above_hull_meV_per_atom": 0, "magnetic_order": "none"}, "notes_on_the_results": {"notes": ["The valence band comes within 0.02 eV of its top at Γ too.", "Holes, whose edge lies at the zone-boundary point k = (0.5, 0, 0): 0.89 mₑ along b, 1.34 along c and 82 along a, with a harmonic mean of 1.60. Their band comes within 0.02 eV of that edge at Γ, where the gap counts as direct. Their density-of-states mass, with all bands and valleys, is 4.74 mₑ. At the edge's own wavevector, the next band lies 0.12 eV lower. Among the states within 0.1 eV of the edge, that vertical distance falls to about 0.04 eV."]}, "run_times": {"this_property": ["r²SCAN single point with band energies, 2 runs (16 atoms, 54 k-points): 8 s (bands at 1 k-point) and 15 s (bands at 52 k-points) on 4 vCPUs (AMD EPYC).", "r²SCAN single point with band energies, 5 runs (16 atoms, 54 k-points): from 8 s (bands at 259 k-points) to 12 s (bands at 320 k-points) on 16 vCPUs (AMD EPYC), summing to 52 s.", "BoltzTraP2, band interpolation and Boltzmann transport (16 atoms, 8 bands, 802 irreducible k-points): 26 s on 4 vCPUs (AMD EPYC).", "Together these used 17 vCPU-minutes."]}}